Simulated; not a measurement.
{"formula": "SrCu4In2", "space_group": "I4/mcm", "property": "electric field gradients and quadrupole couplings", "method": {"name": "r²SCAN", "program": "dft", "known_error": "In our tests on 74 crystals, 83 quadrupole couplings of various elements lay typically 10% from the measured ones, and within 25% four times in five, though small ones can be far off."}, "notes": ["The gradients are for atoms at rest. Vzz is the tensor's principal value of largest size. A coupling is the size of eQVzz/h, for the isotope's tabulated quadrupole moment Q (Stone, IAEA, INDC(NDS)-0833, 2021).", "Spin–orbit coupling is left out, which can move the gradients at and beside In. In our tests it moved some heavy elements' by next to nothing, and Bi's in Bi₂Se₃ by over half."], "caution": "Some of these results are doubtful; see the notes after them.", "values": {"sites": {"Sr": {"Vzz_1e21_V_per_m2": 7.92, "asymmetry": 0.0, "isotope": "87Sr", "quadrupole_coupling_size_MHz": 58.4, "highest_NQR_line_MHz": 9.73}, "Cu": {"Vzz_1e21_V_per_m2": -2.78, "asymmetry": 0.36, "Vzz_axis": "at 38° to its shortest bond (to Cu)", "isotope": "63Cu", "quadrupole_coupling_size_MHz": 14.8, "highest_NQR_line_MHz": 7.54}, "In": {"Vzz_1e21_V_per_m2": 9.14, "asymmetry": 0.15, "isotope": "115In", "quadrupole_coupling_size_MHz": 171, "highest_NQR_line_MHz": 28.4}}}, "structure": {"cell": {"a": 8.083, "c": 7.945}, "sites": [["Sr", "4a", 0, 0, 0.25], ["Cu", "16l", 0.1249, 0.6249, 0.1579], ["In", "8h", 0.3282, 0.8282, 0]], "relaxed_in": "r²SCAN", "starting_structure": "a calculated one from the Alexandria database"}, "ground_state": {"method": "r²SCAN", "program": "dft", "energy_above_hull_meV_per_atom": 79, "magnetic_order": "none"}, "notes_on_the_results": {"notes": ["By Löwdin's projections, Cu's d orbitals hold 9.76 electrons, and dxy + dx²−y² − (dxz + dyz)/2 − dz² is +0.02, with z along the axis of Vzz. These counts move charge from anions to cations, so they compare only between sites with like neighbours, and to about 0.03 electron. A positive imbalance makes Vzz more positive, but uneven p orbitals, which aren't counted, often outweigh it.", "At Sr and In, a coarser mesh of k-points may change the gradient by up to a quarter, or by 0.04 × 10²¹ V/m² where it is small."]}, "run_times": {"this_property": ["r²SCAN single point with electric field gradients (14 atoms, 9×9×9 k-mesh): 17 s on 16 vCPUs (Intel Xeon).", "r²SCAN single point with electric field gradients (14 atoms, 7×7×7 k-mesh): 37 s on 4 vCPUs (Intel Xeon).", "r²SCAN single point (14 atoms, 7×7×7 k-mesh): 57 s on 4 vCPUs (Intel Xeon).", "Together these used 11 vCPU-minutes."]}}